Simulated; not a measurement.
{"formula": "ScCrMn", "space_group": "I2_12_12_1", "property": "magnetocrystalline anisotropy and orbital moments", "method": {"name": "r²SCAN with spin–orbit coupling, in the projected form, by second variation, summed by tetrahedra, without the spins' canting", "program": "dft", "known_error": "On 20 ferromagnetic metals in our tests, given their measured structures and orders, it had the measured easy direction for 16 and the anisotropy constant within a factor of two for 10, but another order can reverse its sign. r²SCAN has no unique form for spins that can tilt. On 60 random magnets with small cells, in the DFT code but with smearing, older PAW data and coarser k-meshes, the spin–orbit part in its multicollinear form, which we trust less, differed from the projected form's by a median of 21%, and had the other sign for 6."}, "notes": ["In the calculated order, spins are opposed in all of the Cr–Mn pairs at 2.54 Å and in all of the Mn–Mn pairs at 2.61 Å. The real crystal's pattern can be another.", "The remaining notes are on the crystal's structure and ground state.", "r²SCAN puts the magnetic metals Cr, Fe and Co too low in energy beside many of their compounds, so one that has been made can seem unstable, most of all where that element is among its competing phases.", "r²SCAN can give a metal moments that are too large, or that the real one lacks, and can choose the wrong order.", "r²SCAN's large moments on Cr or Mn made several metals' volumes over 5% too large in our tests."], "caution": "The crystal's structure or ground state is in some doubt; see the notes after the results.", "structure": {"cell": {"a": 5.162, "b": 5.402, "c": 7.743}, "sites": [["Sc", "4c", 0, 0.25, 0.1264], ["Cr", "4a", 0.4771, 0, 0.25], ["Mn", "4b", 0.25, 0.7864, 0]], "relaxed_in": "r²SCAN", "starting_structure": "a calculated one from the Alexandria database"}, "values": {"anisotropy_constant_MJ_per_m3": 0.055, "anisotropy_energy_meV_per_magnetic_atom": 0.0093, "easy_axis": "c", "hard_axis": "a", "direction_is_clear_of_the_k_point_error": true, "orbital_moments_μB": {"spins along c": {"Cr": -0.014, "Mn": 0.006}, "spins along b": {"Cr": -0.017, "Mn": 0.009}}}, "ground_state": {"method": "r²SCAN", "program": "dft", "energy_above_hull_meV_per_atom": 51, "magnetic_order": "antiferromagnetic"}, "notes_on_the_results": {"notes": ["Spin–orbit coupling is added to the collinear state by second variation. In r²SCAN the spin moments within atomic spheres are Cr ±3.22, Mn ±3.63 μB. The magnetic atoms are taken to be those of Cr and Mn.", "The easiest direction is c. Spins along b cost 0.0093 meV per magnetic atom more, and along a, the hardest, 0.0202. The barrier between the first two is K = 0.055 MJ/m³, to within about 0.005 from the k-points and how they are summed.", "In meV per magnetic atom, the energy along b less that along c is made of −0.0143 from spin–orbit coupling in second variation with smearing, −0.0015 from removing the smearing and +0.0251 from the dipolar fields between the atoms (without a sample's shape). Half the change in each element's spin–orbit energy is Sc −0.0014, Cr +0.0094, Mn −0.0220. That splits what two elements cause together equally between them, and would add up to the first part if second order were exact.", "Orbital moments are means over a site's atoms, projected on orthogonalised (Löwdin) atomic orbitals, in second variation, and positive where parallel to the atom's spin.", "The dipolar part is summed over the spin density of the run without spin–orbit coupling. It leaves out each atom's field on itself, taking an atom to be all the points that lie nearest to it. With touching spheres as the atoms, it would be +0.0273 meV per magnetic atom, in place of +0.0251.", "In its projected form, r²SCAN sees the spin density only along the direction that is being tested, so a tilt of the spins away from that direction has no exchange field. Symmetry lets the spins cant when they lie along some of these directions. The projected form leaves out the energy of that canting, which can exceed the whole anisotropy, and reverse its sign.", "The finest k-mesh has 1,960 points. The directions' energies are summed on it by tetrahedra, which have no smearing but converge more slowly with the k-mesh. The density, the spin and orbital moments and the elements' shares have a Gaussian smearing of 0.1 eV. The PAW data and the cutoff, of 528 eV, are the defaults of the DFT code.", "The anisotropy is for 0 K, and includes the dipolar energy. We haven't tested the orbital moments against measurements. The anisotropy belongs to the distorted crystal, and can be quite different in space group Imma, with which the relaxation began.", "The remaining notes are on the crystal's structure and ground state.", "The crystal's relaxation began in space group Imma with 6 atoms in the primitive cell, and didn't keep that symmetry.", "Another structure of this formula, one from the Materials Project in space group Amm2, lies 7 meV per atom below the crystal."]}, "run_times": {"this_property": ["r²SCAN single point (12 atoms, 245 k-points, spin-polarised): 44 s on 8 vCPUs (Intel Xeon).", "NumPy and SciPy, dipolar sum over the spin density: 5 s on 8 vCPUs (Intel Xeon).", "r²SCAN single point with force-theorem magnetic anisotropy, continued from the converged state (12 atoms, 245 k-points, 1,960-point k-mesh for the non-self-consistent bands, spin-polarised): 5.3 min on 8 vCPUs (Intel Xeon).", "Together these used 49 vCPU-minutes."]}}